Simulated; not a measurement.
{"series": "Loss of NH3 from M(NMe2)4(NH3) as a neutral molecule, in the gas", "what_changes": "the central atom, M", "about": "These values are gathered from the members' own records, and the series may have further members that aren't given here. A pair of members is compared in the methods that have both. The methods disagree on it if two put it in opposite orders, each by more than any stated margin, and it's otherwise too close to tell if one is within that margin. Signs are counted likewise. A percentage is null where the mean size is within the margin. Agreement between methods doesn't show that they're right.", "quantities": [{"quantity": "the reaction's enthalpy at 298 K, in kJ/mol", "methods_and_checks": ["Single points, in Gaussian bases, on PBE0-D3(BJ) structures, with shared vibrational and spin–orbit terms. CCSD(T) is in a triple-zeta basis, with MP2's correction to quadruple zeta. A member may never have been made. The check that follows covers only the members that are marked as within it. On 25 measured binding enthalpies of neutral ligands (mostly CO on transition metals, and amines and ethers on group 13), ωB97M-V is off by a mean of 13 kJ/mol (12%), and misses the marks that were set beforehand."], "members": [{"member": "Ti(NMe2)4(NH3)", "note": "In the lowest form found, NH3 is only loosely held, over 1.3 times the sum of the covalent radii from the centre.", "ωB97M-V": 13.2, "PBE0-D3(BJ)": 13.7, "r²SCAN-D4": 13.7, "ωB97M(2)": 12.7, "CCSD(T)": 13.7}, {"member": "Zr(NMe2)4(NH3)", "ωB97M-V": 44.1, "PBE0-D3(BJ)": 40.6, "r²SCAN-D4": 40.0, "ωB97M(2)": 41.9, "CCSD(T)": 43.1}, {"member": "Hf(NMe2)4(NH3)", "ωB97M-V": 44.2, "PBE0-D3(BJ)": 40.5, "r²SCAN-D4": 40.9, "ωB97M(2)": 42.8, "CCSD(T)": 43.4}], "agreement": {"margin": 4.0, "all methods": {"on_each_member's_sign": {"agree": 3, "disagree": 0}, "on_each_pair's_order": {"agree": 2, "disagree": 0, "too_close_to_tell": 1}}, "PBE0-D3(BJ) against ωB97M-V": {"on_each_member's_sign": {"agree": 3, "disagree": 0}, "on_each_pair's_order": {"agree": 2, "disagree": 0, "too_close_to_tell": 1}, "mean_difference": -2.23, "mean_absolute_difference_as_percent_of_the_mean_size": 7.6, "mean_absolute_difference_in_changes_between_members_as_percent_of_their_mean_size": 13.5}, "r²SCAN-D4 against ωB97M-V": {"on_each_member's_sign": {"agree": 3, "disagree": 0}, "on_each_pair's_order": {"agree": 2, "disagree": 0, "too_close_to_tell": 1}, "mean_difference": -2.3, "mean_absolute_difference_as_percent_of_the_mean_size": 7.8, "mean_absolute_difference_in_changes_between_members_as_percent_of_their_mean_size": 14.8}, "ωB97M(2) against ωB97M-V": {"on_each_member's_sign": {"agree": 3, "disagree": 0}, "on_each_pair's_order": {"agree": 2, "disagree": 0, "too_close_to_tell": 1}, "mean_difference": -1.37, "mean_absolute_difference_as_percent_of_the_mean_size": 4.0, "mean_absolute_difference_in_changes_between_members_as_percent_of_their_mean_size": 5.5}, "CCSD(T) against ωB97M-V": {"on_each_member's_sign": {"agree": 3, "disagree": 0}, "on_each_pair's_order": {"agree": 2, "disagree": 0, "too_close_to_tell": 1}, "mean_difference": -0.433, "mean_absolute_difference_as_percent_of_the_mean_size": 2.3, "mean_absolute_difference_in_changes_between_members_as_percent_of_their_mean_size": 4.8}}}, {"quantity": "the length of the bond that breaks, in Å", "methods_and_checks": ["Relaxed in PBE0-D3(BJ), in the DFT code. On 33 measured gas-phase bond lengths, PBE0-D3(BJ) is off by a mean of 0.009 Å (0.5%), and passes the marks that were set beforehand."], "members": [{"member": "Zr(NMe2)4(NH3)", "PBE0-D3(BJ)": 2.551}, {"member": "Hf(NMe2)4(NH3)", "PBE0-D3(BJ)": 2.517}]}]}